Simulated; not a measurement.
{"formula": "Cs2PoS2", "space_group": "Cmc2_1", "property": "relaxed structure and formation energy", "method": {"name": "r²SCAN+rVV10", "program": "our DFT code", "known_error": "On compounds with a large volume per atom in our tests, it missed measured formation enthalpies by 0.06 eV per atom and volumes by 1.7% on average."}, "notes": ["A learned potential took the relaxation's first steps, and DFT finished it. No distortion of lower symmetry was looked for, except any that an order of spins or orbitals brings, so the crystal may be unstable against one.", "The values with spin–orbit coupling rest on a further run, with no atom moved. All the others leave it out. In our tests on six compounds, our DFT code and VASP differed by 0.01 eV per atom on average in the coupling's effect on the formation energy.", "The hull is built from a list of measured and predicted phases of these elements, in the same method. Most of those were relaxed by a learned potential and then loosely by DFT, which in a few left the potential's cell as it was.", "Without spin–orbit coupling, which lowers free atoms of Tl, Pb, Bi and Po, the cohesive energy is too high.", "The density takes Po's mass number as 209.", "A label such as Cs1 counts that element's sites, in the structure's order.", "Our list of phases has no other structure of this formula, so none was compared.", "Nearly all the compounds of Po from which the hull is built are copies of like elements' compounds, so a missing competing phase is likelier than usual.", "Polonium has no stable isotope, so this crystal is radioactive.", "Without spin–orbit coupling, the gap in r²SCAN+rVV10 of a compound of Pb, Bi or Po can be far wider than the real one, as it is in PbTe and Bi₂Te₃.", "With spin–orbit coupling a gap in r²SCAN+rVV10 is usually too narrow, so it needn't be nearer the real one than the gap without."], "values": {"formation_energy_eV_per_atom": -1.013, "energy_above_hull_meV_per_atom": 0, "cohesive_energy_eV_per_atom": 3.04, "band_gap_eV": 1.23, "gap_is_direct": false, "least_direct_gap_eV": 1.32, "density_g_per_cm3": 5.08, "volume_Å3_per_atom": 35.25, "magnetic_order": "none", "formation_energy_with_spin_orbit_eV_per_atom": -0.996, "band_gap_with_spin_orbit_eV": 1.07, "least_direct_gap_with_spin_orbit_eV": 1.14, "dimensions_of_bonding": 3, "is_polar": true, "nearest_neighbours_Å": {"Po–S": 2.56, "Cs–S": 3.47}, "neighbours": {"Cs1": "6 S (2 at 3.47, 2 at 3.64 and 2 at 3.78 Å) and 1 Po at 3.73 Å", "Cs2": "6 S (2 at 3.50, 2 at 3.52 and 2 at 3.79 Å) and 1 Po at 3.76 Å", "Po": "4 S (2 at 2.56 and 2 at 3.31 Å, the nearest two 96° apart) [PoS₄, flat, with angles of 72, 96 and 168°]", "S": "2 Po at 2.56 and 3.31 Å and 6 Cs at 3.47 to 3.79 Å"}, "lowest_mixture_of_other_formulas": [{"formula": "Cs2PoS3", "space_group": "P2_1/c", "share_of_atoms": 0.6, "formation_energy_eV_per_atom": -0.877, "structure_is_by_analogy": true}, {"formula": "Cs2PoS", "space_group": "Pnma", "share_of_atoms": 0.4, "formation_energy_eV_per_atom": -1.097, "structure_is_by_analogy": true}], "energy_above_that_mixture_meV_per_atom": -47}, "structure": {"cell": {"a": 7.678, "b": 11.51, "c": 7.977}, "sites": [["Cs", "4a", 0, 0.0711, 0], ["Cs", "4a", 0, 0.4039, 0.1844], ["Po", "4a", 0, 0.2717, 0.6331], ["S", "8b", 0.2469, 0.3301, 0.8316]], "relaxed_in": "r²SCAN+rVV10", "before_relaxation": {"source": "a guess, made by putting other elements into another crystal's structure, with its cell estimated from like compounds, by learned potentials and a fit to DFT's volumes", "space_group": "Cmc2_1", "cell": {"a": 7.864, "b": 11.536, "c": 8.138}, "sites": [["Cs", "4a", 0, 0.0698, 0], ["Cs", "4a", 0, 0.4007, 0.1841], ["Po", "4a", 0, 0.2739, 0.6394], ["S", "8b", 0.244, 0.3304, 0.8271]]}}, "notes_on_the_results": {"notes": ["Through its 4 S, Po shares corners with 4 Po (Po–S–Po 142°). That count leaves out Cs.", "The formation energy is relative to bcc Cs, simple cubic Po and orthorhombic S₈.", "The relaxed crystal is itself among the listed phases, one built by analogy with a form of Cs₂TeS₂.", "No moments survive from a start with parallel spins.", "The band gap is indirect, from a point near k = (0, 0.92, 0.19) to the zone-boundary point k = (0, 1, 0). At their nearest, the two edges' k-points lie 0.16 Å⁻¹ apart. The least direct gap lies at the zone-boundary point k = (0, 1, 0). Here k is in the reciprocal axes of the conventional cell."]}, "run_times": {"relaxation_and_ground_state": ["The learned potential PET-MAD, first guess at the structure, which DFT may not use (10 atoms): 14 s on 4 vCPUs (AMD EPYC).", "Our DFT code, r²SCAN+rVV10 single point, 2 runs (10 atoms): 27 s (16 k-points) and 1.9 min (36 k-points, spin-polarised) on 4 vCPUs (Intel Xeon).", "Our DFT code, r²SCAN+rVV10 relaxation (10 atoms, 36 k-points, 13 steps): 6.7 min on 4 vCPUs (Intel Xeon).", "Our DFT code, r²SCAN+rVV10 relaxation (10 atoms, 128 k-points, 2 steps): 33 s on 16 vCPUs (Intel Xeon).", "Our DFT code, r²SCAN+rVV10 single point with band energies, 2 runs (10 atoms, 36 k-points): 18 s (bands at 53 k-points) and 20 s (bands at 48 k-points) on 16 vCPUs (Intel Xeon).", "Our DFT code, r²SCAN+rVV10 single point with band energies, 2 runs (10 atoms, 36 k-points, bands at 10 k-points): 48 to 55 s each on 4 vCPUs (Intel Xeon).", "Our DFT code, r²SCAN+rVV10+SOC single point with band energies, 2 runs (10 atoms, 16 k-points): 52 s (bands at 12 k-points) and 8.3 min (with a search for the band edges over many further k-points) on 16 vCPUs (Intel Xeon).", "Together these used 3.5 vCPU-hours."]}}